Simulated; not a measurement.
{"step": "CH3C* → CH3* + C*", "face": "Mo₃Si(110)", "about": "Part of a network of reactions for the thermal atomic layer deposition of Mo3Si on itself. The slab was cut from the crystal at rev-vdW-DF2's lattice (a = 4.891 Å), and is 6.7 Å thick, with its lowest 44% of atoms held and Si outermost. In rev-vdW-DF2 it had the lowest surface energy of 15 endings of 5 low-index faces that aren't polar, each in its smallest cell, at chemical potentials midway between those of the film's equilibria with its two neighbouring solids. In rev-vdW-DF2's tests of this slab with Cl, CO and an adatom, a finer k-mesh than the energies' moved an energy of adsorption by up to 0.008 eV (0.5%), a wider cell (where the site was the same) by 0.005 eV (0.3%), and more held layers by 0.05 eV (3.1%), where the percentages are of those energies' mean size.", "method": "Plane-wave PAW DFT in our DFT code. rev-vdW-DF2 made the structures and vibrations, from starts that learned potentials proposed, and r²SCAN+rVV10, optB88-vdW and RPBE are single points on those structures. optB88-vdW is close kin to rev-vdW-DF2, so their agreement shows little, and RPBE has no dispersion, so it binds large fragments too weakly. A star marks what is adsorbed. Each fragment is alone in its cell on a clean face, where a film that grows is crowded and rough. Energies are electronic, with no zero-point energy unless they say so. The slab is Mo48Si24, with its lowest 32 atoms held, in a cell of 1.35 nm² by 22.5 Å, with a dipole correction. Its k-mesh is 2×2 shifted for structures and 3×3 shifted for energies, which are extrapolated from a Gaussian smearing of 0.2 eV. Each energy had a search for lower electronic states. rev-vdW-DF2's also tested for a magnet, and the other methods have spin only where it found one. Wavenumbers are with the slab held still, so by the reduced mass the stretch of a bond to one of its atoms is too low, by up to about half where that atom is much the lighter. Reactants and products are each at their lowest found, and apart, from runs that aren't among those timed here. Atoms count as bonded within 1.22 times the sum of their covalent radii plus 0.1 Å, and hollows of different stacking aren't told apart.", "search": "The learned potential PET-MAD began 18 scans and 40 guesses with the bonds half made, and refined the lowest, which it also tried at 24 other places. Another learned potential climbed from 32 copies of the lowest tops. DFT tried 4 of the lowest paths, and a lower one may exist. Moves between sites and conformers are taken to be faster than the step. One calculator jumped between all these structures, which is the likely cause of any warning on its trajectory's energy.", "known_errors": ["Against 15 barriers of small molecules on Ru, Rh, Ir and NiAl, derived from measurements (three are those of functionals that match molecular beams, one of them RPBE), the mean absolute error was 0.41 eV (46% of the mean size) in rev-vdW-DF2, 0.50 (55%) in r²SCAN+rVV10, 0.35 (39%) in optB88-vdW and 0.16 (18%) in RPBE. On average rev-vdW-DF2 put the 7 from the gas 0.56 eV (77%) too low, the 5 splittings on the surface 0.29 eV (31%) too low and the 3 recombinations 0.28 eV (22%) too high. In rev-vdW-DF2, 29 differences between them of over 0.2 eV (0.87 on average) were 58% off, and 86% had the right sign. So rev-vdW-DF2 missed our pass mark (0.2 eV and 25%, with differences under 50% off and 85% right in sign). RPBE met it. Trends between faces are barely tested. No measured case had a halogen, a precursor or a large ligand, or was on Mo or a silicide.", "A random 162 steps were searched again on PET-MAD alone, about three times as hard and from another seed. In rev-vdW-DF2 its top was over 0.1 eV lower (about 14% of a typical barrier) in 24, and that much higher in 11. Only 10 of the lower ones were converged saddles that lead to the products, and those were at most 0.5 eV lower.", "As a test of the program alone, VASP made r²SCAN+rVV10 single points on the same structures for 1099 steps of smaller fragments without spin. Its barriers differed from our DFT code's by a mean 0.004 eV (0.6% of their mean size), and by at most 0.03."], "outcome": "The top is a saddle that was converged on DFT's forces, with a negative curvature along its mode. DFT relaxations from its two sides gave the structures before and after it. Those could stop at 0.05 eV/Å, so either may be a shelf and no true minimum.", "top_above_the_reactants_eV": {"rev-vdW-DF2": 1.77, "r²SCAN+rVV10": 1.89, "optB88-vdW": 1.79, "RPBE": 1.93, "range": "0.16 eV, 9% of their mean size (0.12 eV without RPBE)"}, "reaction_energy_eV": {"rev-vdW-DF2": 0.78, "r²SCAN+rVV10": 0.78, "optB88-vdW": 0.77, "RPBE": 0.78, "range": "0.01 eV, 1% of their mean size (0.01 eV without RPBE)", "signs": "agree"}, "rates": {"about": "By transition-state theory, at kT/h over the highest in free energy of the top and the two sides, with no tunnelling, diffusion or count of equivalent paths. Where two fragments meet, a constant is per site, and is to be multiplied by both coverages. The adsorbate's atoms vibrate harmonically on a rigid slab, with imaginary modes and those under 50 cm⁻¹ raised to that, which understates the entropy of what is loosely bound.", "°C": [200, 300, 400], "forward": {"rev-vdW-DF2_zero_point_change_to_the_top_eV": -0.07, "rev-vdW-DF2_prefactor_over_the_top_at_300_°C_per_s": "3.3e+12", "log10_rate_constant_per_s": {"rev-vdW-DF2": [-5.6, -2.4, -0.1], "r²SCAN+rVV10": [-6.9, -3.5, -1.0], "optB88-vdW": [-5.9, -2.7, -0.4], "RPBE": [-7.4, -3.8, -1.4], "range": [1.8, 1.4, 1.3], "range_without_RPBE": [1.3, 1.1, 0.9]}}, "backward": {"rev-vdW-DF2_zero_point_change_to_the_top_eV": -0.01, "rev-vdW-DF2_prefactor_over_the_top_at_300_°C_per_s": "6.3e+11", "log10_rate_constant_per_s": {"rev-vdW-DF2": [1.4, 3.2, 4.5], "r²SCAN+rVV10": [0.1, 2.1, 3.6], "optB88-vdW": [1.0, 2.9, 4.2], "RPBE": [-0.4, 1.8, 3.3], "range": [1.8, 1.4, 1.2], "range_without_RPBE": [1.3, 1.1, 0.9]}}}, "in_rev-vdW-DF2": {"apart": {"CH3C*": "C to 2 Mo and 1 Si", "CH3*": "C to 1 Si", "C*": "C to 3 Mo and 1 Si"}, "along_the_path": {"before": {"eV_against_the_top_on_the_structures_mesh": -1.44, "parting_C1–C2_Å": 1.5, "bonded": "C to 3 Mo and 1 Si; C to 1 Mo; H to 1 Mo"}, "top": {"eV_against_the_top_on_the_structures_mesh": 0.0, "parting_C1–C2_Å": 2.1, "bonded": "C to 3 Mo and 1 Si; C to 1 Mo"}, "after": {"eV_against_the_top_on_the_structures_mesh": -0.63, "parting_C1–C2_Å": 2.82, "bonded": "C to 3 Mo and 1 Si; C to 1 Mo"}}, "at_the_top": {"bonds_to_the_slab_Å": {"C1–Si(s)": [1.87], "C1–Mo(s)": [2.03, 2.17, 2.17], "C2–Mo(s)": [2.4]}, "own_bonds_Å": {"C2–H3": 1.11, "C2–H4": 1.09, "C2–H5": 1.09}, "bader_charge_e": -1.47, "bader_charges_e": {"C1": -1.34, "C2": -0.2, "H3": 0.03, "H4": 0.02, "H5": 0.02}, "work_function_eV": {"clean": 4.7, "with_it": 4.6}, "d_band_centre_of_the_bonded_atoms_when_clean_eV": -0.36, "largest_move_of_a_slab_atom_Å": 0.42, "wavenumbers_cm-1": "483i 142 283 289 328 380 639 660 777 1121 1361 1393 2902 3022 3078", "structure_Å": "C1 0.00 0.00 0.15; C2 0.66 0.94 1.92; H3 1.27 1.81 2.21; H4 -0.36 1.06 2.30; H5 1.11 0.02 2.29; Mo(s) 0.92 -0.91 -1.59; Mo(s) -1.17 0.56 -1.59; Mo(s) 1.14 1.61 -0.34; Si(s) -1.08 -1.53 0.13"}}, "run_times": ["a search for a fragment's poses with the learned potential PET-MAD (77 atoms): 200 s on 16 vCPUs (Intel Xeon).", "a search for a step's saddles with the learned potential PET-MAD (77 atoms): 1,315 s on 16 vCPUs (Intel Xeon).", "rev-vdW-DF2 search for a saddle and its ends in our DFT code, with the learned potential PET-MAD choosing the steps, 2 runs (77 atoms): 554 to 757 s each on 16 vCPUs (AMD EPYC).", "rev-vdW-DF2 relaxation of a slab in our DFT code (72 atoms): 31 s on 16 vCPUs (AMD EPYC).", "rev-vdW-DF2 single point on a slab in our DFT code, with a search for lower electronic states, 3 runs (72 to 77 atoms): 19 to 316 s each on 16 vCPUs (AMD EPYC).", "r²SCAN+rVV10 single point on a slab in our DFT code, with a search for lower electronic states, 2 runs (72 to 77 atoms): 95 to 134 s each on 16 vCPUs (AMD EPYC).", "optB88-vdW single point on a slab in our DFT code, with a search for lower electronic states, 2 runs (72 to 77 atoms): 30 to 52 s each on 16 vCPUs (AMD EPYC).", "RPBE single point on a slab in our DFT code, with a search for lower electronic states, 2 runs (72 to 77 atoms): 39 to 69 s each on 16 vCPUs (AMD EPYC).", "searches for saddles and their ends with a learned potential, and not DFT (77 atoms): 48 s on one shared H100.", "rev-vdW-DF2 force constants of an adsorbate by finite differences in our DFT code (77 atoms): 464 s on 16 vCPUs (AMD EPYC)."]}